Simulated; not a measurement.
{"formula": "MgSi2B12", "space_group": "Pnma", "property": "surface energy and band edges", "of": {"face": "(1 0 1)", "terminations": ["B, with 2 B at 0.12 Å, 2 B at 0.22 Å and Mg at 0.44 Å beneath it as cut", "SiB3, with Mg at 0.17 Å beneath it as cut"]}, "method": {"name": "r²SCAN on a slab", "program": "dft"}, "notes": ["The slab's two sides differ, so its energy and stress are their means, and any pair of numbers is in the order of the terminations.", "The slab is bare and stoichiometric. A learned potential (PET-OMat) chose its cut.", "The remaining notes are on the crystal's structure and ground state.", "The gap in r²SCAN is typically 20 to 30% too narrow, by our tests."], "caution": "Some of these results are doubtful; see the notes after them.", "values": {"mean_surface_energy_J_per_m2": null, "ionisation_energy_eV": null, "electron_affinity_eV": null}, "structure": {"cell": {"a": 11.003, "b": 6.113, "c": 8.377}, "sites": [["Mg", "4c", 0.0709, 0.25, 0.1589], ["Si", "4c", 0.0817, 0.25, 0.8679], ["Si", "4c", 0.4155, 0.25, 0.1012], ["B", "4c", 0.1007, 0.25, 0.4454], ["B", "4c", 0.1534, 0.25, 0.6487], ["B", "4c", 0.3526, 0.25, 0.3454], ["B", "4c", 0.403, 0.25, 0.5569], ["B", "8d", 0.1693, 0.5148, 0.9668], ["B", "8d", 0.1728, 0.017, 0.5301], ["B", "8d", 0.2082, 0.5919, 0.1662], ["B", "8d", 0.213, 0.091, 0.3335]], "relaxed_in": "r²SCAN", "starting_structure": "a measured one from the Crystallography Open Database", "slab": {"atoms": 180, "thickness_A": 20.0, "surface_cell": {"a": 6.11, "b": 13.83, "gamma": 90.0}}}, "ground_state": {"method": "r²SCAN", "program": "dft", "energy_above_hull_meV_per_atom": 0, "magnetic_order": "none"}, "notes_on_the_results": {"notes": ["As cut, the slab has an electric field inside, from a polar cut or from charge that passes between its sides, and it wasn't relaxed. Another termination of this face needn't have one. Such a field tilts a slab's levels, and makes its energy depend on its thickness. So its figures are unreliable, and none is given as a value.", "The cut breaks 22.5 B–B (1.76 to 1.86 Å), 9.5 Mg–B (2.40 to 2.58 Å), 3.5 Si–B (2.00 to 2.16 Å) and 2.4 Mg–Si (2.44 Å) bonds per nm², besides 1.2 Mg–Si (2.64 Å) contacts, for the two new faces together."], "on_the_method": {"known_error": "None applies, since it gives no value."}}, "run_times": {"this_property": ["The learned potential PET-OMat, first guess at the structure, which DFT may not use (60 atoms): 14 s on 4 vCPUs (AMD EPYC).", "The learned potential PET-OMat, screening and relaxations of candidate slabs, 4 runs: from 3.5 min (at most 128 atoms, 1 face) to 19 min (at most 200 atoms, 7 faces) on 16 vCPUs (AMD EPYC), summing to 32 min.", "r²SCAN relaxation in a fixed cell, 7 runs (cell with vacuum): from 23 s (60 atoms, 6 k-points, 11 steps) to 5.2 min (180 atoms, 18 k-points, 6 steps) on 16 vCPUs (AMD EPYC), summing to 15 min.", "r²SCAN single point, 15 runs: from 8 s (60 atoms, 6 k-points, cell with vacuum) to 6.8 min (180 atoms, 36 k-points, cell with vacuum) on 16 vCPUs (AMD EPYC), summing to 23 min.", "r²SCAN single point with band energies, 2 runs (cell with vacuum): 63 s (120 atoms, 20 k-points, bands at 16 k-points) and 3.1 min (180 atoms, 15 k-points, bands at 14 k-points) on 16 vCPUs (AMD EPYC).", "r²SCAN single point with band energies, 2 runs (60 atoms, bands at 1 k-point): 20 s (16 k-points) and 20 s (18 k-points) on 4 vCPUs (AMD EPYC).", "HSE06 single point with band energies (60 atoms, 16 k-points, bands at 4 k-points): 39 s on 32 vCPUs (AMD EPYC).", "HSE06 single point, 2 runs (6 k-points, cell with vacuum): 4.5 min (60 atoms) and 37 min (120 atoms) on 16 vCPUs (AMD EPYC).", "HSE06 single point (120 atoms, 8 k-points, cell with vacuum): 42 min on 32 vCPUs (AMD EPYC).", "Together these used 54 vCPU-hours.", "These runs were for 4 cuts of its faces together."]}}